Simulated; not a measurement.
{"material": "amorphous Zn₀.₈B₀.₂O₁.₁ on Si", "family": "amorphous insulators on silicon, germanium and other cubic channels", "design": {"channel": "Si", "host": "Zn", "guest": "B", "share": 0.2, "nitrogen": 0}, "what": "one periodic stack of amorphous Zn₀.₈B₀.₂O₁.₁ and Si(001), with two interfaces", "formula": "Zn56B14O93Si88", "method": "A stack is periodic, with two abrupt interfaces on Si(001), and has no native oxide, interlayer, hydrogen or fixed charge. The insulator has just enough extra anions to take the electrons of the faces' cut bonds. The insulator was melted and quenched between the faces by the learned potential PET-MAD, with every mass set to 25 u, under restraints that keep the channel whole, its back bonds free of anions, the anions apart and the film unpolarised. Then r²SCAN relaxed it for up to about eight steps at one k-point, with the channel's inner planes held, and lined up the two sides by the potentials at their atoms. The insulator's edges are medians over 6 cells of the glass alone, which PET-MAD quenched and r²SCAN relaxed. They are from PBE0 with 1/ε∞ of exact exchange, in one snapshot of PET-MAD's zero-point and 300 K vibrations. The channel's edges are HSE06's at r²SCAN's lattice, with the valence edge raised as spin–orbit coupling raises r²SCAN's. The code is our DFT code, but for the channel's lattice and spin–orbit shift and the glass's ε∞, which are VASP's.", "check_against_measurements": {"summary": "This method failed its check, against internal photoemission from one group on 12 channels and photoemission from seven groups on silicon. Between channels, a change in the insulator's conduction edge over the channel's valence edge was 0.68 eV off (root mean square), where 0.5 was allowed and predicting no change gives 0.70. A change of insulator was 0.69 eV off for electrons, against 0.64, and 0.87 for holes, against 0.92. Without silica, both were about twice as far off as predicting no change. Against internal photoemission, the conduction edges of insulators other than silica lay 0.5 eV too low on silicon, on average, and 0.5 eV too high on germanium. Barriers for holes were 0.7 eV too high on average, and Al₂O₃'s and HfO₂'s on silicon 0.9 to 2.3 eV too high. Nine of the alloy channels weren't compared, SiGe among them. The channel's gap, which the barrier for electrons subtracts, is unchecked, as are the density, the permittivity and the bonds.", "properties": {}}, "caveats": ["The potential feels no long-range field, and it sets where the ions near the interface end up, and so the interface's dipole. Melting eight pairs again in r²SCAN moved their mean barriers by up to 0.7 eV, and the standard errors leave that out.", "A stack has a gap if r²SCAN gives it over 0.3 eV at its one k-point. The others are averaged in, and the mean is unsound if they are the majority.", "By our own rule, a cell is partly crystallised if its cations' strongest Bragg peak is over half a perfect crystal's. Glassy ones have 0.15 to 0.4 of it, and some lie between.", "The hybrid's gaps of these glasses can miss those of real films by about 2 eV either way. Silica's is 9.9 eV against a measured 8.9 (Afanas'ev and Stesmans, 2000)."], "this_stack": {"electron_barrier_ev": null, "hole_barrier_ev": null, "r2scan_gap_at_one_k_point_ev": 0.083}, "mean_of_all_stacks": {"electron_barrier_ev": null, "hole_barrier_ev": null, "percent_with_a_gap": 40.0}, "partly_crystallised": false, "strongest_bragg_peak_of_the_cations": 0.187, "mean_atom_of_the_channel_faces": {"bonds_to_insulator_anions": 2.188, "bonds_to_insulator_cations": 0.0, "bonds_along_the_face": 0.0, "share_with_under_four_bonds": 0.0}, "largest_force_left_ev_angstrom": 0.099, "quench_ps": 15.6, "structure_from_learned_potential": {"lattice_angstrom": [[10.88, 0.0, 0.0], [0.0, 10.88, 0.0], [0.0, 0.0, 32.799]], "sites_fractional": [["Si", 0.9802, 0.9751, 0.4149], ["Si", 0.2608, 0.2723, 0.419], ["Si", 0.9657, 0.4614, 0.4137], ["Si", 0.2482, 0.7477, 0.4122], ["Si", 0.529, 0.0199, 0.4181], ["Si", 0.7525, 0.2286, 0.419], ["Si", 0.4726, 0.4775, 0.4137], ["Si", 0.7734, 0.7647, 0.4174], ["Si", 0.1207, 0.3688, 0.3735], ["Si", 0.371, 0.1218, 0.379], ["Si", 0.1241, 0.8749, 0.373], ["Si", 0.3708, 0.6198, 0.3708], ["Si", 0.6283, 0.3677, 0.3779], ["Si", 0.876, 0.1189, 0.3731], ["Si", 0.6246, 0.869, 0.3761], ["Si", 0.8727, 0.6197, 0.3749], ["Si", 0.9985, 0.2451, 0.3317], ["Si", 0.2504, 0.0023, 0.3334], ["Si", 0.9989, 0.746, 0.3326], ["Si", 0.2435, 0.4961, 0.3311], ["Si", 0.4977, 0.2476, 0.3346], ["Si", 0.7469, 0.9958, 0.3324], ["Si", 0.5001, 0.7485, 0.3326], ["Si", 0.7447, 0.4974, 0.3335], ["Si", 0.125, 0.125, 0.2902], ["Si", 0.375, 0.375, 0.2902], ["Si", 0.125, 0.625, 0.2902], ["Si", 0.375, 0.875, 0.2902], ["Si", 0.625, 0.125, 0.2902], ["Si", 0.875, 0.375, 0.2902], ["Si", 0.625, 0.625, 0.2902], ["Si", 0.875, 0.875, 0.2902], ["Si", 0.0, 0.0, 0.2488], ["Si", 0.25, 0.25, 0.2488], ["Si", 0.0, 0.5, 0.2488], ["Si", 0.25, 0.75, 0.2488], ["Si", 0.5, 0.0, 0.2488], ["Si", 0.75, 0.25, 0.2488], ["Si", 0.5, 0.5, 0.2488], ["Si", 0.75, 0.75, 0.2488], ["Si", 0.125, 0.375, 0.2073], ["Si", 0.375, 0.125, 0.2073], ["Si", 0.125, 0.875, 0.2073], ["Si", 0.375, 0.625, 0.2073], ["Si", 0.625, 0.375, 0.2073], ["Si", 0.875, 0.125, 0.2073], ["Si", 0.625, 0.875, 0.2073], ["Si", 0.875, 0.625, 0.2073], ["Si", 0.0, 0.25, 0.1659], ["Si", 0.25, 0.0, 0.1659], ["Si", 0.0, 0.75, 0.1659], ["Si", 0.25, 0.5, 0.1659], ["Si", 0.5, 0.25, 0.1659], ["Si", 0.75, 0.0, 0.1659], ["Si", 0.5, 0.75, 0.1659], ["Si", 0.75, 0.5, 0.1659], ["Si", 0.125, 0.125, 0.1244], ["Si", 0.375, 0.375, 0.1244], ["Si", 0.125, 0.625, 0.1244], ["Si", 0.375, 0.875, 0.1244], ["Si", 0.625, 0.125, 0.1244], ["Si", 0.875, 0.375, 0.1244], ["Si", 0.625, 0.625, 0.1244], ["Si", 0.875, 0.875, 0.1244], ["Si", 0.0022, 0.9984, 0.0809], ["Si", 0.2445, 0.2572, 0.0824], ["Si", 0.9956, 0.5029, 0.083], ["Si", 0.2508, 0.7528, 0.0813], ["Si", 0.496, 0.0064, 0.0812], ["Si", 0.7575, 0.2408, 0.0828], ["Si", 0.5005, 0.4972, 0.0817], ["Si", 0.7514, 0.7474, 0.0814], ["Si", 0.1153, 0.3798, 0.0406], ["Si", 0.3673, 0.1375, 0.0396], ["Si", 0.1234, 0.8727, 0.0371], ["Si", 0.3744, 0.6244, 0.04], ["Si", 0.6281, 0.3615, 0.0435], ["Si", 0.8837, 0.125, 0.0367], ["Si", 0.629, 0.8821, 0.0418], ["Si", 0.8827, 0.6269, 0.0379], ["Si", 0.0033, 0.2577, 0.992], ["Si", 0.2167, 0.0345, 0.9999], ["Si", 0.0065, 0.7515, 0.9882], ["Si", 0.214, 0.5314, 0.0012], ["Si", 0.5095, 0.2449, 0.9968], ["Si", 0.7894, 0.9629, 0.9987], ["Si", 0.5037, 0.7557, 0.0018], ["Si", 0.7765, 0.4645, 0.0055], ["O", 0.0181, 0.0606, 0.5426], ["O", 0.2584, 0.4554, 0.9619], ["O", 0.7087, 0.3315, 0.6758], ["Zn", 0.6342, 0.0956, 0.4972], ["O", 0.2075, 0.5405, 0.4952], ["Zn", 0.2447, 0.2782, 0.7664], ["O", 0.3962, 0.5477, 0.8883], ["Zn", 0.395, 0.4168, 0.9266], ["O", 0.4252, 0.8311, 0.9679], ["B", 0.277, 0.5908, 0.8736], ["Zn", 0.232, 0.6412, 0.5489], ["O", 0.0035, 0.0574, 0.7606], ["O", 0.6101, 0.6825, 0.9756], ["B", 0.6373, 0.3444, 0.5379], ["O", 0.8742, 0.8733, 0.4281], ["Zn", 0.5092, 0.4644, 0.7631], ["O", 0.3614, 0.9523, 0.8794], ["O", 0.6214, 0.9386, 0.6191], ["O", 0.3047, 0.0583, 0.5197], ["Zn", 0.8963, 0.0707, 0.4973], ["O", 0.8842, 0.5634, 0.5767], ["O", 0.7503, 0.258, 0.898], ["O", 0.2743, 0.3087, 0.5547], ["Zn", 0.2329, 0.5458, 0.7754], ["O", 0.5893, 0.7662, 0.7004], ["O", 0.2264, 0.1794, 0.8132], ["O", 0.7923, 0.8494, 0.7942], ["O", 0.5637, 0.9468, 0.8995], ["O", 0.1951, 0.2448, 0.4623], ["Zn", 0.9332, 0.4857, 0.6273], ["Zn", 0.0545, 0.2986, 0.6734], ["O", 0.4957, 0.6682, 0.612], ["O", 0.7346, 0.7109, 0.462], ["Zn", 0.6509, 0.5729, 0.4899], ["O", 0.2412, 0.7142, 0.8915], ["Zn", 0.6633, 0.9207, 0.7128], ["Zn", 0.9621, 0.6702, 0.7933], ["O", 0.8622, 0.3616, 0.4296], ["Zn", 0.1813, 0.7701, 0.8381], ["O", 0.1966, 0.4019, 0.659], ["O", 0.8718, 0.3607, 0.9868], ["O", 0.119, 0.6373, 0.9849], ["Zn", 0.7042, 0.5598, 0.5858], ["Zn", 0.9515, 0.2125, 0.5741], ["O", 0.2594, 0.8811, 0.8004], ["Zn", 0.5046, 0.7524, 0.5587], ["O", 0.8286, 0.9055, 0.6924], ["O", 0.358, 0.7422, 0.526], ["O", 0.1151, 0.1374, 0.9839], ["O", 0.4944, 0.164, 0.8257], ["O", 0.2896, 0.619, 0.8278], ["O", 0.9925, 0.2998, 0.5234], ["Zn", 0.1522, 0.3849, 0.9191], ["Zn", 0.6388, 0.2334, 0.6138], ["O", 0.8052, 0.1461, 0.609], ["Zn", 0.3402, 0.2537, 0.854], ["B", 0.684, 0.6224, 0.9504], ["O", 0.9954, 0.1309, 0.6897], ["Zn", 0.8903, 0.7666, 0.6499], ["B", 0.5219, 0.2798, 0.8125], ["Zn", 0.1525, 0.0942, 0.4974], ["O", 0.0176, 0.3268, 0.6138], ["O", 0.3127, 0.6952, 0.7485], ["O", 0.5196, 0.9889, 0.467], ["Zn", 0.9071, 0.9068, 0.7464], ["O", 0.0541, 0.5188, 0.7682], ["O", 0.0187, 0.2839, 0.9395], ["O", 0.7043, 0.5858, 0.849], ["O", 0.8244, 0.3037, 0.7373], ["Zn", 0.708, 0.6794, 0.7944], ["O", 0.3357, 0.805, 0.4473], ["Zn", 0.0405, 0.6295, 0.8972], ["B", 0.594, 0.3887, 0.6833], ["O", 0.5032, 0.3405, 0.9602], ["Zn", 0.9792, 0.5958, 0.7179], ["Zn", 0.3744, 0.649, 0.4773], ["O", 0.7256, 0.5079, 0.9589], ["O", 0.457, 0.3746, 0.8307], ["O", 0.6045, 0.0511, 0.7429], ["Zn", 0.9965, 0.9002, 0.5617], ["Zn", 0.6943, 0.1946, 0.7497], ["Zn", 0.9642, 0.3642, 0.7743], ["Zn", 0.992, 0.8815, 0.8859], ["O", 0.3021, 0.5702, 0.5991], ["O", 0.9092, 0.904, 0.6131], ["O", 0.6534, 0.6717, 0.5411], ["B", 0.8145, 0.3544, 0.6995], ["O", 0.7611, 0.9919, 0.9502], ["Zn", 0.1609, 0.3498, 0.5112], ["Zn", 0.3825, 0.9156, 0.5008], ["Zn", 0.1636, 0.5808, 0.6386], ["O", 0.497, 0.3398, 0.6647], ["O", 0.8857, 0.8512, 0.9946], ["Zn", 0.7655, 0.9867, 0.5837], ["Zn", 0.7144, 0.6223, 0.7032], ["O", 0.8185, 0.6188, 0.7512], ["B", 0.7738, 0.5935, 0.883], ["B", 0.7898, 0.9335, 0.8263], ["B", 0.48, 0.9249, 0.8688], ["O", 0.3672, 0.3772, 0.4271], ["Zn", 0.2891, 0.8278, 0.9294], ["O", 0.5901, 0.4893, 0.7092], ["O", 0.0897, 0.0294, 0.8711], ["B", 0.5354, 0.9942, 0.5921], ["O", 0.8244, 0.9028, 0.8653], ["Zn", 0.7667, 0.7947, 0.5154], ["O", 0.0123, 0.7334, 0.8455], ["O", 0.3605, 0.6016, 0.6662], ["Zn", 0.8013, 0.198, 0.8478], ["Zn", 0.254, 0.0161, 0.838], ["O", 0.9307, 0.7493, 0.5385], ["B", 0.1273, 0.5675, 0.4641], ["Zn", 0.6165, 0.7727, 0.6398], ["O", 0.335, 0.4149, 0.747], ["O", 0.1689, 0.5125, 0.88], ["O", 0.7212, 0.6772, 0.9139], ["O", 0.9382, 0.2661, 0.8214], ["O", 0.0078, 0.77, 0.9357], ["O", 0.6455, 0.3842, 0.5783], ["O", 0.759, 0.9742, 0.5242], ["Zn", 0.8601, 0.3476, 0.4916], ["O", 0.7007, 0.4127, 0.5085], ["B", 0.0269, 0.1408, 0.7303], ["O", 0.7806, 0.186, 0.469], ["Zn", 0.1563, 0.1243, 0.9194], ["O", 0.5079, 0.1168, 0.5971], ["Zn", 0.457, 0.9992, 0.9474], ["O", 0.0219, 0.7703, 0.7448], ["O", 0.8784, 0.532, 0.892], ["Zn", 0.6863, 0.1459, 0.9338], ["O", 0.5984, 0.3115, 0.7813], ["Zn", 0.4382, 0.6898, 0.71], ["Zn", 0.3985, 0.1785, 0.5501], ["O", 0.7497, 0.0521, 0.8181], ["O", 0.2746, 0.2549, 0.906], ["O", 0.0828, 0.6504, 0.5785], ["O", 0.5739, 0.2389, 0.5279], ["O", 0.0217, 0.4993, 0.4598], ["O", 0.9083, 0.4234, 0.6847], ["O", 0.537, 0.6235, 0.7908], ["Zn", 0.5713, 0.0226, 0.7998], ["Zn", 0.7177, 0.8651, 0.9104], ["O", 0.0127, 0.6356, 0.6616], ["O", 0.5616, 0.1175, 0.9742], ["O", 0.5141, 0.8796, 0.8308], ["O", 0.1483, 0.654, 0.435], ["B", 0.9643, 0.6528, 0.564], ["Zn", 0.3509, 0.4174, 0.6855], ["Zn", 0.197, 0.3465, 0.6023], ["Zn", 0.4073, 0.751, 0.8011], ["Zn", 0.0471, 0.1311, 0.819], ["B", 0.3907, 0.6132, 0.6251], ["O", 0.5048, 0.5513, 0.4565], ["O", 0.0282, 0.0283, 0.4583], ["O", 0.6299, 0.1298, 0.4172], ["O", 0.4961, 0.9289, 0.5594], ["Zn", 0.5204, 0.5427, 0.8464], ["O", 0.088, 0.2526, 0.7387], ["Zn", 0.1823, 0.8126, 0.7537], ["O", 0.7482, 0.6483, 0.6435], ["Zn", 0.8622, 0.3739, 0.9226], ["Zn", 0.8835, 0.0409, 0.6541], ["O", 0.265, 0.9976, 0.9526]]}, "structure_after_r2scan": {"lattice_angstrom": [[10.88, 0.0, 0.0], [0.0, 10.88, 0.0], [0.0, 0.0, 32.799]], "sites_fractional": [["Si", 0.9845, 0.9796, 0.4145], ["Si", 0.2605, 0.2754, 0.4191], ["Si", 0.9695, 0.4689, 0.4125], ["Si", 0.2504, 0.7519, 0.4123], ["Si", 0.5319, 0.0255, 0.4181], ["Si", 0.7574, 0.2347, 0.4187], ["Si", 0.4711, 0.4795, 0.4127], ["Si", 0.776, 0.773, 0.4148], ["Si", 0.1223, 0.3716, 0.3735], ["Si", 0.3719, 0.1245, 0.3797], ["Si", 0.1266, 0.8777, 0.3729], ["Si", 0.3715, 0.6231, 0.3708], ["Si", 0.6291, 0.3715, 0.3781], ["Si", 0.8786, 0.122, 0.3732], ["Si", 0.6255, 0.8756, 0.3755], ["Si", 0.8745, 0.6246, 0.3741], ["Si", 0.0, 0.2473, 0.3314], ["Si", 0.253, 0.0043, 0.3332], ["Si", 0.0014, 0.7487, 0.3321], ["Si", 0.2452, 0.498, 0.331], ["Si", 0.4988, 0.2493, 0.3348], ["Si", 0.7495, 0.9991, 0.332], ["Si", 0.5016, 0.751, 0.3324], ["Si", 0.7461, 0.499, 0.3332], ["Si", 0.125, 0.125, 0.2902], ["Si", 0.375, 0.375, 0.2902], ["Si", 0.125, 0.625, 0.2902], ["Si", 0.375, 0.875, 0.2902], ["Si", 0.625, 0.125, 0.2902], ["Si", 0.875, 0.375, 0.2902], ["Si", 0.625, 0.625, 0.2902], ["Si", 0.875, 0.875, 0.2902], ["Si", 0.0, 0.0, 0.2488], ["Si", 0.25, 0.25, 0.2488], ["Si", 0.0, 0.5, 0.2488], ["Si", 0.25, 0.75, 0.2488], ["Si", 0.5, 0.0, 0.2488], ["Si", 0.75, 0.25, 0.2488], ["Si", 0.5, 0.5, 0.2488], ["Si", 0.75, 0.75, 0.2488], ["Si", 0.125, 0.375, 0.2073], ["Si", 0.375, 0.125, 0.2073], ["Si", 0.125, 0.875, 0.2073], ["Si", 0.375, 0.625, 0.2073], ["Si", 0.625, 0.375, 0.2073], ["Si", 0.875, 0.125, 0.2073], ["Si", 0.625, 0.875, 0.2073], ["Si", 0.875, 0.625, 0.2073], ["Si", 0.0, 0.25, 0.1659], ["Si", 0.25, 0.0, 0.1659], ["Si", 0.0, 0.75, 0.1659], ["Si", 0.25, 0.5, 0.1659], ["Si", 0.5, 0.25, 0.1659], ["Si", 0.75, 0.0, 0.1659], ["Si", 0.5, 0.75, 0.1659], ["Si", 0.75, 0.5, 0.1659], ["Si", 0.125, 0.125, 0.1244], ["Si", 0.375, 0.375, 0.1244], ["Si", 0.125, 0.625, 0.1244], ["Si", 0.375, 0.875, 0.1244], ["Si", 0.625, 0.125, 0.1244], ["Si", 0.875, 0.375, 0.1244], ["Si", 0.625, 0.625, 0.1244], ["Si", 0.875, 0.875, 0.1244], ["Si", 0.0005, 0.0002, 0.082], ["Si", 0.2443, 0.2572, 0.0822], ["Si", 0.996, 0.503, 0.0831], ["Si", 0.252, 0.7513, 0.0821], ["Si", 0.4964, 0.0067, 0.081], ["Si", 0.7565, 0.2412, 0.0828], ["Si", 0.5045, 0.4926, 0.0829], ["Si", 0.7516, 0.749, 0.081], ["Si", 0.118, 0.3838, 0.0406], ["Si", 0.3628, 0.1336, 0.0387], ["Si", 0.1219, 0.8735, 0.0396], ["Si", 0.3834, 0.6232, 0.0432], ["Si", 0.6245, 0.3561, 0.0422], ["Si", 0.886, 0.1279, 0.0374], ["Si", 0.6306, 0.8855, 0.0409], ["Si", 0.8819, 0.6247, 0.0373], ["Si", 0.0076, 0.2611, 0.993], ["Si", 0.2106, 0.0299, 0.0], ["Si", 0.0056, 0.7577, 0.9911], ["Si", 0.2274, 0.5341, 0.0042], ["Si", 0.5037, 0.2338, 0.9952], ["Si", 0.7911, 0.9693, 0.999], ["Si", 0.5032, 0.7565, 0.0035], ["Si", 0.7735, 0.4619, 0.0056], ["O", 0.0229, 0.0726, 0.5431], ["O", 0.2787, 0.4546, 0.9659], ["O", 0.7377, 0.3502, 0.6785], ["Zn", 0.6395, 0.1055, 0.4936], ["O", 0.2035, 0.552, 0.4985], ["Zn", 0.2686, 0.2843, 0.7692], ["O", 0.419, 0.5634, 0.8923], ["Zn", 0.4276, 0.4531, 0.935], ["O", 0.4037, 0.8247, 0.9746], ["B", 0.2977, 0.6057, 0.8784], ["Zn", 0.2334, 0.6637, 0.5509], ["O", 0.0225, 0.0707, 0.7611], ["O", 0.6028, 0.6929, 0.9716], ["B", 0.6462, 0.347, 0.5353], ["O", 0.8767, 0.8796, 0.428], ["Zn", 0.5349, 0.4725, 0.7655], ["O", 0.3909, 0.998, 0.8784], ["O", 0.644, 0.9401, 0.6172], ["O", 0.3078, 0.0628, 0.5219], ["Zn", 0.9011, 0.0665, 0.4972], ["O", 0.9114, 0.5896, 0.5767], ["O", 0.7553, 0.2621, 0.8996], ["O", 0.2866, 0.3184, 0.5562], ["Zn", 0.2577, 0.5508, 0.7786], ["O", 0.6082, 0.7777, 0.7008], ["O", 0.2468, 0.1849, 0.8147], ["O", 0.809, 0.8586, 0.7962], ["O", 0.5636, 0.9098, 0.9037], ["O", 0.1975, 0.2518, 0.4637], ["Zn", 0.942, 0.5236, 0.6319], ["Zn", 0.0707, 0.3161, 0.6741], ["O", 0.5075, 0.6829, 0.614], ["O", 0.7324, 0.7202, 0.4594], ["Zn", 0.654, 0.5779, 0.4833], ["O", 0.271, 0.7312, 0.8938], ["Zn", 0.6795, 0.9334, 0.7134], ["Zn", 0.9792, 0.6774, 0.7964], ["O", 0.8652, 0.3693, 0.4287], ["Zn", 0.1967, 0.7761, 0.8426], ["O", 0.2242, 0.4028, 0.6608], ["O", 0.8696, 0.3589, 0.9866], ["O", 0.1477, 0.6519, 0.9849], ["Zn", 0.7453, 0.5411, 0.5637], ["Zn", 0.9599, 0.2345, 0.5759], ["O", 0.2727, 0.8829, 0.8031], ["Zn", 0.5147, 0.7528, 0.5589], ["O", 0.8482, 0.9265, 0.6955], ["O", 0.3678, 0.7485, 0.526], ["O", 0.1114, 0.136, 0.9841], ["O", 0.5196, 0.1751, 0.8286], ["O", 0.3086, 0.6257, 0.8311], ["O", 0.0022, 0.3244, 0.5274], ["Zn", 0.1785, 0.3825, 0.9216], ["Zn", 0.6508, 0.2389, 0.6139], ["O", 0.8202, 0.1598, 0.6104], ["Zn", 0.3691, 0.2431, 0.8596], ["B", 0.6877, 0.63, 0.9514], ["O", 0.0172, 0.1479, 0.6905], ["Zn", 0.9192, 0.7914, 0.6544], ["B", 0.5455, 0.2922, 0.8166], ["Zn", 0.1572, 0.1018, 0.4976], ["O", 0.0278, 0.357, 0.6161], ["O", 0.3332, 0.7008, 0.7499], ["O", 0.5225, 0.9902, 0.4671], ["Zn", 0.9257, 0.9201, 0.7493], ["O", 0.0779, 0.5287, 0.7713], ["O", 0.0296, 0.295, 0.9413], ["O", 0.7225, 0.5923, 0.8526], ["O", 0.8483, 0.314, 0.7403], ["Zn", 0.7267, 0.6886, 0.7995], ["O", 0.3385, 0.8113, 0.4471], ["Zn", 0.0515, 0.6276, 0.8996], ["B", 0.6218, 0.4024, 0.6843], ["O", 0.5131, 0.3272, 0.9569], ["Zn", 0.9997, 0.6062, 0.7214], ["Zn", 0.3769, 0.6572, 0.4769], ["O", 0.7195, 0.5121, 0.9601], ["O", 0.4777, 0.3823, 0.8355], ["O", 0.6254, 0.0642, 0.745], ["Zn", 0.0279, 0.9104, 0.5644], ["Zn", 0.72, 0.204, 0.7548], ["Zn", 0.9879, 0.375, 0.7779], ["Zn", 0.0021, 0.884, 0.8875], ["O", 0.3029, 0.5999, 0.6025], ["O", 0.9321, 0.9238, 0.6155], ["O", 0.6567, 0.6716, 0.5365], ["B", 0.8397, 0.3705, 0.7035], ["O", 0.7656, 0.0089, 0.951], ["Zn", 0.1726, 0.3618, 0.5122], ["Zn", 0.3876, 0.9218, 0.5014], ["Zn", 0.195, 0.5843, 0.652], ["O", 0.5284, 0.3486, 0.6643], ["O", 0.8798, 0.8509, 0.9906], ["Zn", 0.79, 0.9968, 0.5831], ["Zn", 0.7367, 0.6393, 0.7085], ["O", 0.8383, 0.6236, 0.7569], ["B", 0.791, 0.6002, 0.8869], ["B", 0.8042, 0.9418, 0.8285], ["B", 0.4936, 0.9297, 0.8701], ["O", 0.3671, 0.3798, 0.4274], ["Zn", 0.2431, 0.7835, 0.9491], ["O", 0.6094, 0.5021, 0.7105], ["O", 0.0973, 0.0288, 0.8693], ["B", 0.5539, 0.9953, 0.5915], ["O", 0.8344, 0.9085, 0.8676], ["Zn", 0.7542, 0.8121, 0.5112], ["O", 0.027, 0.7351, 0.8488], ["O", 0.3799, 0.6066, 0.6682], ["Zn", 0.8173, 0.2074, 0.8505], ["Zn", 0.2655, 0.0202, 0.8394], ["O", 0.9104, 0.7796, 0.5375], ["B", 0.1273, 0.5758, 0.4658], ["Zn", 0.6471, 0.771, 0.639], ["O", 0.3608, 0.4194, 0.749], ["O", 0.1918, 0.526, 0.8869], ["O", 0.7438, 0.6847, 0.9175], ["O", 0.9542, 0.2741, 0.8236], ["O", 0.0306, 0.7763, 0.9378], ["O", 0.6641, 0.3805, 0.576], ["O", 0.7573, 0.9891, 0.524], ["Zn", 0.879, 0.3497, 0.4893], ["O", 0.7149, 0.4241, 0.5086], ["B", 0.048, 0.1553, 0.7314], ["O", 0.7921, 0.1946, 0.4691], ["Zn", 0.1585, 0.117, 0.9201], ["O", 0.5266, 0.1192, 0.5961], ["Zn", 0.4356, 0.9799, 0.9439], ["O", 0.038, 0.7805, 0.7479], ["O", 0.8939, 0.5347, 0.8958], ["Zn", 0.6737, 0.1568, 0.9347], ["O", 0.6243, 0.3243, 0.7858], ["Zn", 0.4611, 0.6962, 0.7119], ["Zn", 0.4074, 0.1834, 0.5498], ["O", 0.7674, 0.0611, 0.82], ["O", 0.273, 0.2423, 0.9055], ["O", 0.085, 0.7302, 0.5732], ["O", 0.5753, 0.2504, 0.5235], ["O", 0.0238, 0.5052, 0.4594], ["O", 0.9333, 0.4429, 0.6897], ["O", 0.5568, 0.6308, 0.7933], ["Zn", 0.586, 0.0314, 0.8012], ["Zn", 0.7299, 0.8726, 0.9142], ["O", 0.0424, 0.6527, 0.6652], ["O", 0.5439, 0.1052, 0.9705], ["O", 0.5268, 0.8883, 0.831], ["O", 0.1508, 0.6622, 0.437], ["B", 0.9661, 0.6949, 0.5615], ["Zn", 0.3794, 0.416, 0.6874], ["Zn", 0.2043, 0.3612, 0.6023], ["Zn", 0.4235, 0.7563, 0.8041], ["Zn", 0.0659, 0.1417, 0.8204], ["B", 0.4024, 0.6298, 0.6266], ["O", 0.5015, 0.5521, 0.4562], ["O", 0.0336, 0.0313, 0.4585], ["O", 0.6319, 0.1377, 0.4216], ["O", 0.5056, 0.9291, 0.5607], ["Zn", 0.5387, 0.5506, 0.8495], ["O", 0.1105, 0.2651, 0.7406], ["Zn", 0.2011, 0.816, 0.7555], ["O", 0.789, 0.665, 0.652], ["Zn", 0.8723, 0.3734, 0.9238], ["Zn", 0.9014, 0.0593, 0.6555], ["O", 0.2461, 0.9811, 0.9528]]}, "definitions": "The barrier for holes is the channel's valence edge less the insulator's, and that for electrons is the insulator's conduction edge less the channel's. By our own rule, the glass's valence edge passes over one filled level for every 20 anions, which in oxides usually puts it 0.2 to 0.7 eV under the highest, and with nitrogen can put it further. Its conduction edge passes over up to as many empty levels that are spread over fewer than ten atoms.", "notes_on_the_results": {"why_null": "Most of this design's stacks have no gap, so charge can cross their interfaces and pin the line-up. The mean barriers are left null, as are those of each stack with no gap."}, "run_times": ["r²SCAN and HSE06 on the channel's crystal in our DFT code (8 atoms): 26 s on 16 vCPUs (Intel Xeon).", "melt, quench and vibrations of the glass with PET-MAD, 6 runs (147 atoms): 1,580 to 2,356 s each on 4 vCPUs (Intel Xeon).", "r²SCAN relaxation of the glass in our DFT code, 6 runs (147 atoms): 173 to 1,139 s each on 16 vCPUs (AMD EPYC, Intel Xeon).", "levels of the glass in our DFT code, once with HSE06 and twice with dielectric-dependent PBE0, 6 runs (147 atoms): 688 to 1,293 s each on 16 vCPUs (AMD EPYC, Intel Xeon).", "melt and quench of the insulator on the channel with PET-MAD, 10 runs (251 atoms): 679 to 1,970 s each on 16 vCPUs (AMD EPYC, Intel Xeon).", "r²SCAN relaxation of the stack in our DFT code, 10 runs (251 atoms): 156 to 364 s each on 16 vCPUs (AMD EPYC, Intel Xeon)."]}